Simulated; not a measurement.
{"series": "adsorption of a growth species, as the crystal changes (reaction: GaCH₃(g) → GaCH₃*; face: (0001); cover: H; with one top atom in four uncovered)", "what_changes": "the crystal", "about": "These values are gathered from the members' own records, and the series may have further members that aren't given here. A pair of members is compared in the methods that have both. The methods disagree on it if two put it in opposite orders, each by more than any stated margin, and it's otherwise too close to tell if one is within that margin. Signs are counted likewise. A percentage is null where the mean size is within the margin. Agreement between methods doesn't show that they're right.", "quantities": [{"quantity": "the adsorption energy, in eV", "methods_and_checks": ["Plane-wave PAW DFT on slabs in the DFT code, with no zero-point terms. A learned potential proposed the structures, r²SCAN+rVV10 converged them, and any other method is a single point on those. This sort of step hasn't been checked against measurements. Where 17 of our saddles' energies from the gas were set against experiments, mostly for small molecules on silicon and metals, r²SCAN+rVV10 was off by 0.38 eV on average (70% of their mean size), and too low in 16. On the same structures the error was 0.30 eV (55%) in rev-vdW-DF2, 0.28 eV (51%) in RPBE. RPBE has no dispersion term, so can put a state that dispersion binds, as it does a large adsorbed molecule, far too high. The methods' agreement is therefore also counted without it."], "members": [{"member": "AlN", "r²SCAN+rVV10": -2.94, "HSE06-D3(BJ)": -2.99, "rev-vdW-DF2": -2.53, "RPBE": -2.06, "ωB97M-V": -2.64}, {"member": "GaN", "r²SCAN+rVV10": -2.5, "HSE06-D3(BJ)": -2.52, "rev-vdW-DF2": -2.09, "RPBE": -1.57, "ωB97M-V": -2.2}, {"member": "InN", "r²SCAN+rVV10": -2.6, "HSE06-D3(BJ)": -2.57, "rev-vdW-DF2": -2.15, "RPBE": -1.65}], "agreement": {"margin": 0.03, "all methods but RPBE": {"on_each_member's_sign": {"agree": 3, "disagree": 0}, "on_each_pair's_order": {"agree": 3, "disagree": 0}}, "all methods": {"on_each_member's_sign": {"agree": 3, "disagree": 0}, "on_each_pair's_order": {"agree": 3, "disagree": 0}}, "HSE06-D3(BJ) against r²SCAN+rVV10": {"on_each_member's_sign": {"agree": 3, "disagree": 0}, "on_each_pair's_order": {"agree": 3, "disagree": 0}, "mean_difference": -0.0133, "mean_absolute_difference_as_percent_of_the_mean_size": 1.2, "mean_absolute_difference_in_changes_between_members_as_percent_of_their_mean_size": 18.2}, "rev-vdW-DF2 against r²SCAN+rVV10": {"on_each_member's_sign": {"agree": 3, "disagree": 0}, "on_each_pair's_order": {"agree": 3, "disagree": 0}, "mean_difference": 0.423, "mean_absolute_difference_as_percent_of_the_mean_size": 15.8, "mean_absolute_difference_in_changes_between_members_as_percent_of_their_mean_size": 9.1}, "ωB97M-V against r²SCAN+rVV10": {"on_each_member's_sign": {"agree": 2, "disagree": 0}, "on_each_pair's_order": {"agree": 1, "disagree": 0}, "mean_difference": 0.3, "mean_absolute_difference_as_percent_of_the_mean_size": 11.0, "mean_absolute_difference_in_changes_between_members_as_percent_of_their_mean_size": 0.0}, "RPBE against r²SCAN+rVV10": {"on_each_member's_sign": {"agree": 3, "disagree": 0}, "on_each_pair's_order": {"agree": 3, "disagree": 0}, "mean_difference": 0.92, "mean_absolute_difference_as_percent_of_the_mean_size": 34.3, "mean_absolute_difference_in_changes_between_members_as_percent_of_their_mean_size": 15.9}}}]}